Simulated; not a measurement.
{"formula": "In3BrCl5", "space_group": "Cmmm", "property": "relaxed structure and formation energy", "method": {"name": "r²SCAN+rVV10", "program": "dft"}, "notes": ["A learned potential took the relaxation's first steps, and DFT finished it. No distortion of lower symmetry was looked for, except any that an order of spins or orbitals brings, so the crystal may be unstable against one.", "The hull is built from a list of measured and predicted phases of these elements, in the same method. Most of those were relaxed by a learned potential and then loosely by DFT, which in a few left the potential's cell as it was.", "A label such as In1 counts that element's sites, in the structure's order.", "The formation energy is relative to fcc In, solid Br₂ and Cl₂ molecules.", "Our list of phases has no other structure of this formula, so none was compared.", "The gap of a halide in r²SCAN+rVV10 is typically 25 to 35% too narrow, by our tests."], "values": {"formation_energy_eV_per_atom": -1.176, "energy_above_hull_meV_per_atom": 77, "cohesive_energy_eV_per_atom": 2.95, "band_gap_eV": 1.35, "gap_is_direct": false, "least_direct_gap_eV": 1.36, "density_g_per_cm3": 3.59, "volume_Å3_per_atom": 30.9, "magnetic_order": "none", "dimensions_of_bonding": 3, "is_polar": false, "nearest_neighbours_Å": {"In–Cl": 2.45, "In–Br": 2.74}, "neighbours": {"In1": "4 Cl at 3.02 Å and 2 Br at 3.34 Å [InCl₄Br₂ octahedron, angles 80 to 100°]", "In2": "6 Cl (2 at 2.45 and 4 at 2.60 Å) [InCl₆ octahedron, angles 83 to 97°]", "In3": "6 Cl (4 at 3.05, 1 at 3.07 and 1 at 3.21 Å) [InCl₆ octahedron, angles 80 to 98°]", "In4": "4 Cl (2 at 2.45 and 2 at 2.60 Å) and 2 Br at 2.74 Å [InCl₄Br₂ octahedron, angles 86 to 97°]", "Br": "3 In (2 at 2.74 and 1 at 3.34 Å, the nearest two 91° apart)", "Cl1 and Cl4": "3 In (1 at 2.45 and 2 at 3.02 to 3.05 Å)", "Cl2": "3 In (2 at 2.60 and 1 at 3.07 Å, the nearest two 97° apart)", "Cl3": "3 In (2 at 2.60 and 1 at 3.21 Å, the nearest two 97° apart)"}, "shortest_distances_of_other_pairs_Å": {"In–In": 3.9}, "lowest_mixture_of_other_formulas": [{"formula": "InCl3", "space_group": "C2/m", "share_of_atoms": 0.63, "formation_energy_eV_per_atom": -1.461, "structure_is_by_analogy": true}, {"formula": "InBr", "space_group": "Cmcm", "share_of_atoms": 0.222, "formation_energy_eV_per_atom": -0.741, "structure_is_from": "the Materials Project"}, {"formula": "In7Cl9", "space_group": "Pa-3", "share_of_atoms": 0.148, "formation_energy_eV_per_atom": -1.137, "structure_is_from": "the Materials Project"}], "energy_above_that_mixture_meV_per_atom": 77}, "structure": {"cell": {"a": 9.515, "b": 29.972, "c": 3.901}, "sites": [["In", "2a", 0, 0, 0], ["In", "2c", 0.5, 0, 0.5], ["In", "4i", 0, 0.3355, 0], ["In", "4j", 0, 0.1757, 0.5], ["Br", "4i", 0, 0.1116, 0], ["Cl", "4h", 0.2426, 0, 0.5], ["Cl", "4i", 0, 0.2331, 0], ["Cl", "4i", 0, 0.4426, 0], ["Cl", "8q", 0.2422, 0.3214, 0.5]], "relaxed_in": "r²SCAN+rVV10", "before_relaxation": {"source": "a calculated one from the Alexandria database", "space_group": "Cmmm", "cell": {"a": 9.621, "b": 30.799, "c": 4.014}, "sites": [["In", "2a", 0, 0, 0], ["In", "2c", 0.5, 0, 0.5], ["In", "4i", 0, 0.3343, 0], ["In", "4j", 0, 0.1722, 0.5], ["Br", "4i", 0, 0.1099, 0], ["Cl", "4h", 0.2424, 0, 0.5], ["Cl", "4i", 0, 0.2279, 0], ["Cl", "4i", 0, 0.4438, 0], ["Cl", "8q", 0.2415, 0.3262, 0.5]]}}, "notes_on_the_results": {"notes": ["Through their 2 Br and 4 Cl, In1 and In4 each share edges with 2 In, and corners with 8 In (In–Cl/Br–In 131 to 140°). Through their 6 Cl, In2 and In3 each share edges with 2 In, and corners with 8 In (In–Cl–In 131 to 140°).", "No moments survive from a start with parallel spins.", "The band gap is indirect, from the zone-boundary point k = (0.5, 0.5, 0.5) to the zone-boundary point k = (0, 1, 0.5). The least direct gap lies at the zone-boundary point k = (0, 1, 0.5). Here k is in the reciprocal axes of the conventional cell."], "on_the_method": {"known_error": "On compounds with a large volume per atom in our tests, it missed measured formation enthalpies by 0.06 eV per atom and volumes by 1.7% on average. Its competing phases and elements may have used any of our builds. Put on one zero, their energies agreed within 0.13 meV per atom in nine of ten, but about one magnetic run in fifty ended in another state."}}, "run_times": {"relaxation_and_ground_state": ["The learned potential PET-MAD, first guess at the structure, which DFT may not use (18 atoms): 13 s on 4 vCPUs (AMD EPYC).", "r²SCAN+rVV10 single point (18 atoms, 18 k-points, spin-polarised): 25 s on 4 vCPUs (Intel Xeon).", "r²SCAN+rVV10 relaxation, 2 runs (18 atoms): 12 s (18 k-points, 8 steps) and 18 s (72 k-points, 2 steps) on 16 vCPUs (Intel Xeon).", "r²SCAN+rVV10 single point with band energies, 2 runs (18 atoms, 18 k-points): 8 s (bands at 17 k-points) and 18 s (bands at 39 k-points) on 16 vCPUs (Intel Xeon).", "Together these used 17 vCPU-minutes."]}}